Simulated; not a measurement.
{"formula": "Ca2AuSi", "space_group": "R3m", "property": "electric field gradients and quadrupole couplings", "method": {"name": "r²SCAN+rVV10", "program": "dft", "known_error": "In our tests on 74 crystals, none a known magnet or with a U, 83 quadrupole couplings lay typically 10% from the measured ones, but small ones can be far off, and in four salts with nearly degenerate d orbitals Fe's Mössbauer splittings were mostly 1.6 to 3 times too large."}, "notes": ["The gradients are for atoms at rest. Vzz is the tensor's principal value of largest size. A coupling is the size of eQVzz/h, for the isotope's tabulated quadrupole moment Q (Stone, IAEA, INDC(NDS)-0833, 2021). A site's number counts its element's sites in the structure's order. The gradients are calculated with harder PAW data than usual, which can change the gradients at elements other than Au by about a tenth.", "Spin–orbit coupling is left out, which can move the gradients at and beside Au. In our tests it moved some heavy elements' by next to nothing, and Bi's in Bi₂Se₃ by over half.", "The gradients are those of the magnetic state, whose order, uneven filling of the orbitals or slight distortion can give a site a gradient or an asymmetry that the structure's symmetry forbids. Where it makes a site's atoms differ, the largest is given. An NQR line leaves out the hyperfine field of that order, which would split it."], "caution": "Some of these results are doubtful; see the notes after them.", "values": {"sites": {"Ca1": {"Vzz_1e21_V_per_m2": -0.2, "asymmetry": 0.0, "isotope": "43Ca", "quadrupole_coupling_size_MHz": 0.197, "highest_NQR_line_MHz": 0.042}, "Ca2": {"Vzz_1e21_V_per_m2": -0.24, "asymmetry": 0.0, "isotope": "43Ca", "quadrupole_coupling_size_MHz": 0.239, "highest_NQR_line_MHz": 0.051}, "Si": {"Vzz_1e21_V_per_m2": 1.01, "asymmetry": 0.0}}}, "structure": {"cell": {"a": 4.267, "c": 22.226}, "sites": [["Ca", "3a", 0, 0, 0], ["Ca", "3a", 0, 0, 0.1735], ["Au", "3a", 0, 0, 0.4191], ["Si", "3a", 0, 0, 0.7547]], "relaxed_in": "r²SCAN+rVV10", "starting_structure": "a guess, made by putting other elements into a known structure and scaling its cell"}, "ground_state": {"method": "r²SCAN+rVV10", "program": "dft", "energy_above_hull_meV_per_atom": 162, "magnetic_order": "ferromagnetic", "kind_of_order_is_decided_in_this_method": false}, "notes_on_the_results": {"notes": ["By Löwdin's projections, Au's d orbitals hold 9.56 electrons, and dxy + dx²−y² − (dxz + dyz)/2 − dz² is −0.08, with z along the axis of Vzz. These counts move charge from anions to cations, so they compare only between sites with like neighbours, and to about 0.03 electron. A positive imbalance makes Vzz more positive, but uneven p orbitals, which aren't counted, often outweigh it.", "At Ca1, Ca2 and Si, a coarser mesh of k-points may change the gradient by up to a quarter, or by 0.04 × 10²¹ V/m² where it is small.", "The remaining notes are on the crystal's structure and ground state.", "The magnetic order is undecided, since the lowest states are too close to rank with confidence. DFT often gives a metal weak moments that the real one lacks, so this one's may not be real."]}, "run_times": {"this_property": ["r²SCAN+rVV10 single point with electric field gradients, 2 runs (4 atoms, spin-polarised, 800 eV cutoff): 71 s (4,000 k-points) and 3.7 min (8,788 k-points) on 16 vCPUs (AMD EPYC).", "r²SCAN+rVV10 single point (4 atoms, 2,048 k-points, spin-polarised): 43 s on 16 vCPUs (AMD EPYC).", "Together these used 90 vCPU-minutes."]}}